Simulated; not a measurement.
{"title": "I• breaking the last Si–Si back bond of (*Si)SiI₃, on Si(111), with one H on each top Si atom", "sort": "a radical's attack on the last back bond", "process": "chemical etching, by neutral molecules or atoms in a vacuum, with no ions, light or solvent", "equation": "(*Si)SiI₃ + I(g) → *Si• + SiI₄(g)", "notation": "A star marks an atom that is bound to the rest of the solid, a dot a dangling bond, and (g) one molecule or atom in the gas.", "surface": "Si(111), with one H on each top Si atom. In place of one H, a further Si atom with I, I and I was bound to the surface.", "molecules": ["I, iodine atom"], "series": [{"series": "A radical breaks one of a surface atom's bonds (the surface: Si(111), with one H on each top Si atom; the site: 1; the bond: to *Si (a back bond); the atom's end groups: I₃; the atom's bonds to the solid: 1; the atom that the radical attacks: the reacting one; the added atom: Si)", "what_changes": "the etchant", "here": "I"}, {"series": "A radical breaks one of a surface atom's bonds (the etchant: X; the surface: Si(111), with one H on each top Si atom; the site: 1; the bond: to *Si (a back bond); the atom's end groups: X₃; the atom's bonds to the solid: 1; the atom that the radical attacks: the reacting one; the added atom: Si)", "what_changes": "the halogen X", "here": "I"}], "method": {"slab": "The slab was cut from the bulk crystal, with 3 bilayers and an H-capped back. The lowest bilayer and its H are held. For this record DFT relaxed all but the 27 held atoms of the slab's 75 (Si₅₅H₁₇I₃), in a periodic cell of 11.53 by 11.53 Å at 120° (1.15 nm²) that is 27.5 Å high.", "dft": "Plane-wave PAW DFT, with a cutoff of 510 eV (around which the plane waves fade out), a 2×2 mesh of k-points shifted from Γ by 0.5 and 0.5 of a step, Gaussian smearing of 0.01 eV and a dipole correction. Each gas is one molecule in a box, at the same cutoff. Structures were converged on r²SCAN+rVV10's own forces, to 0.03 eV/Å unless a doubt says otherwise, by our optimiser, in which a learned potential only chooses the next point. Each energy is then a single point with a search for lower electronic states, magnetic ones included. The values in HSE06-D3(BJ), rev-vdW-DF2 and RPBE are such single points on r²SCAN+rVV10's structures, and not those methods' own minima or saddles. RPBE has no dispersion term, so can put a state that dispersion binds, as it does a large adsorbed molecule, far too high.", "search": "Paths were searched with the potential PET-MAD (PET-MAD-S 1.6, learned from r²SCAN without spin), with D3(BJ) added. From 1 choice of reacting atoms it relaxed 95 poses with the bonds half made, tried to climb from 1 of them to saddles, and drove the bonds from 10 other starts, and found 11 paths, repeats included. 4 of the lowest paths were then tried in DFT. The record gives one that runs downhill from the gas if there is one, and otherwise the lowest, preferring those without side reactions. Each saddle has a negative curvature in DFT, and was followed down on both sides. A lower path, or another reaction altogether, may exist. Any barrier between the gas and the path's start wasn't searched for in DFT. Beside those counts, a second search from 21 new starts, with another learned potential, offered DFT one further path. The path that is given came from it. Paths that begin after some other reaction were refused. The lowest product was also sought by a second search, from new starts. In a further try DFT led the etchant to the bond along 5 open lines, which PET-MAD had helped to choose. On a line, one of the etchant's atoms was held near points 0.2 Å apart while the rest relaxed roughly, and was then let go. Saddles were sought freely from the humps of any line that ended as asked. Of 5 starts, none gave the step's new bonds with no other change, and 3 took the etchant to another atom or bond.", "clusters": "A value “on a cluster” is the slab's in HSE06-D3(BJ), plus the named method's less HSE06-D3(BJ)'s on H13I4Si6, which is cut from each structure around the reacting atoms, with H on its 12 cut bonds. A gas is its own cluster. Those runs are the DFT code's, all-electron and scalar-relativistic, with the functionals in x2c-TZVPPall with added diffuse functions, and with no counterpoise correction. Whatever the cluster leaves out, such as most of a molecule's binding by dispersion, stays the hybrid's. As a test of the cut, the change from r²SCAN+rVV10 to HSE06-D3(BJ) in the reaction energy differs by 0.26 eV between cluster and slab, or 88% of that value.", "zero_point_terms": "They are harmonic, from the vibrations of 9 atoms at and around the reacting bonds, with all the others held.", "warnings": "The optimiser's points go through the program's interface for dynamics, which can warn of a trajectory's energy whenever the search jumps to an unrelated structure. A real change of electronic state at a given structure shows against its single point, and is then listed as a doubt."}, "known_errors": ["For five abstractions of H from silanes and germane by H or Br atoms in the gas, whose measured activation energies are 0.03 to 0.22 eV, r²SCAN+rVV10 and HSE06-D3(BJ) gave no barrier, and CCSD(T) on r²SCAN+rVV10's paths was 67% too low, so all missed our mark. The highest step of one atom's removal didn't predict the measured activation energies of eight whole etches of Si and SiO₂, and missed our mark. Three of those, all by halogens or their atoms, had a stage for which no path to a stable product was found, and the other five were off by 0.8 eV on average (about 80%).", "In a random 44 steps with a whole barrier, a harder search from another seed moved that by a mean 0.04 eV (3%), and lowered no highest saddle by over 0.05 eV, but in two it found only a barrier 0.3 or 0.5 eV (5 or 48%) higher. Of eight with a partial or stray path, it lowered one by 1.05 eV (75% of those barriers' mean). Of 11 with no barrier, it gave a saddle in one. ", "Energies are electronic ones, extrapolated to no smearing, with no zero-point, thermal or entropy terms and no spin–orbit coupling. They hold for this slab and coverage, and the slab's size wasn't varied for this case.", "A radical's barrier depends on the side from which it comes, and even a harder search can miss the best side. "], "doubts": ["Semilocal DFT spreads an unpaired electron too widely, which usually lowers a radical's barriers, and can remove them.", "Spin–orbit coupling is left out. It lowers a free halogen atom more than a bound one, so energies from the gas are too low, slightly for Cl and most for I.", "Some of these results are doubtful; see the notes after them."], "reacting_bonds": {"mechanism_searched": "The radical binds to the reacting Si atom, and the bond parts. An attack on the bond's other atom is another step.", "site_and_mechanism": "directly", "bonds_to_form": ["Si72–I76"], "bonds_to_break": ["Si72–Si46"]}, "outcome": "One saddle was found on the path.", "values": [{"quantity": "barrier", "definition": "The energy of the saddle less that of the adsorbed complex. The path itself starts 0.23 eV above the latter, and no barrier between those two was calculated.", "eV": {"r²SCAN+rVV10": 1.18, "HSE06-D3(BJ)": 1.43, "rev-vdW-DF2": 1.01, "RPBE": 1.11, "ωB97M-V on a cluster": null}, "agreement": "The slab's 3 methods with dispersion span 0.42 eV, or 36% of r²SCAN+rVV10's value.", "zero_point_term_to_add_eV": {"r²SCAN+rVV10": -0.04}}, {"quantity": "saddle's energy from the gas", "definition": "The energy of the saddle less that of the reactants apart. It's negative where the saddle lies below the gas's level.", "eV": {"r²SCAN+rVV10": 0.54, "HSE06-D3(BJ)": 0.73, "rev-vdW-DF2": 0.3, "RPBE": 0.86, "ωB97M-V on a cluster": null}, "agreement": "The slab's 3 methods with dispersion agree on the sign, and span 0.43 eV, or 80% of r²SCAN+rVV10's value. RPBE, without dispersion, has the same sign as r²SCAN+rVV10.", "zero_point_term_to_add_eV": {"r²SCAN+rVV10": -0.03}}, {"quantity": "reverse barrier", "definition": "The energy of the saddle less that of the path's end. Each method takes its own largest such value, among the sound states that it calculated, so in RPBE it's from intermediate 2 to the saddle.", "eV": {"r²SCAN+rVV10": 1.29, "HSE06-D3(BJ)": 1.39, "rev-vdW-DF2": 1.0, "RPBE": 1.65, "ωB97M-V on a cluster": null}, "agreement": "The slab's 3 methods with dispersion span 0.39 eV, or 30% of r²SCAN+rVV10's value.", "zero_point_term_to_add_eV": {"r²SCAN+rVV10": -0.03}}, {"quantity": "adsorption energy", "definition": "The energy of the adsorbed complex less that of the reactants apart. It's negative where the gas binds, before it reacts. Only places near the reacting sites were searched.", "eV": {"r²SCAN+rVV10": -0.64, "HSE06-D3(BJ)": -0.7, "rev-vdW-DF2": -0.71, "RPBE": -0.25, "ωB97M-V on a cluster": null}, "agreement": "The slab's 3 methods with dispersion agree on the sign, and span 0.07 eV, or 11% of r²SCAN+rVV10's value. RPBE, without dispersion, has the same sign as r²SCAN+rVV10.", "zero_point_term_to_add_eV": {"r²SCAN+rVV10": 0.01}}, {"quantity": "reaction energy", "definition": "The energy of the products apart less that of the reactants apart. It's negative where the step releases energy. The surface after was relaxed from this path's end, and may not be in its lowest form.", "eV": {"r²SCAN+rVV10": -0.3, "HSE06-D3(BJ)": 0.13, "rev-vdW-DF2": -0.22, "RPBE": -1.04, "ωB97M-V on a cluster": 0.19}, "agreement": "The slab's 3 methods with dispersion disagree on the sign, and span 0.43 eV, or 143% of r²SCAN+rVV10's value. RPBE, without dispersion, has the same sign as r²SCAN+rVV10. ωB97M-V on a cluster has the opposite sign to r²SCAN+rVV10.", "zero_point_term_to_add_eV": {"r²SCAN+rVV10": 0.0}}, {"quantity": "reaction energy before anything leaves", "definition": "The energy of the path's end less that of the reactants apart.", "eV": {"r²SCAN+rVV10": -0.75, "HSE06-D3(BJ)": -0.67, "rev-vdW-DF2": -0.7, "RPBE": -0.72, "ωB97M-V on a cluster": -0.52}, "agreement": "The slab's 3 methods with dispersion agree on the sign, and span 0.08 eV, or 11% of r²SCAN+rVV10's value. RPBE, without dispersion, has the same sign as r²SCAN+rVV10.", "zero_point_term_to_add_eV": {"r²SCAN+rVV10": 0.0}}, {"quantity": "desorption energy of what leaves", "definition": "The energy of the products apart less that of the path's end. It includes the surface's relaxation afterwards, and no barrier to it was searched for.", "eV": {"r²SCAN+rVV10": 0.45, "HSE06-D3(BJ)": 0.79, "rev-vdW-DF2": 0.48, "RPBE": -0.32, "ωB97M-V on a cluster": 0.71}, "agreement": "The slab's 3 methods with dispersion agree on the sign, and span 0.34 eV, or 76% of r²SCAN+rVV10's value. RPBE, without dispersion, has the opposite sign to r²SCAN+rVV10.", "zero_point_term_to_add_eV": {"r²SCAN+rVV10": -0.01}}], "notes": ["Where two minima follow each other on the path, the saddle between them wasn't located. They can differ in conformation or in bonding.", "A separate search over sites and conformers found no product of this equation alone that lies more than 0.05 eV below this path's.", "HSE06-D3(BJ)'s values, and those on a cluster that build on them, are less sure, since the program warned of the saddle (gap may close, unstable filling).", "ωB97M-V on a cluster gave no energy for the saddle and the adsorbed complex. A closed shell or a doublet on the cluster can't stand for the slab's spin."], "states": {"about": "All of these are r²SCAN+rVV10's, unless a key names another method. An atom's number is its place in the cell, and a bonded neighbour is any atom within about 1.3 times the sum of the covalent radii, which at a saddle can be a mere contact. Energies count from the surface before the step, with any arriving gas far away. An imaginary wavenumber is from DFT's curvature along a direction that the optimiser's model gave, so its size is a lower limit. Bader's charges are left out where their basins were doubtful, and on a slab with covalent bonds between like atoms, where their signs can mislead. Löwdin's are on another scale, and are too positive by the electrons that their orbitals miss, as their mean shows. Atoms' moments are Hirshfeld's. A slab's gap and edges are those of the whole thin slab at its k-points, surface states and underside included, so they aren't the material's own. Those points omit Γ, so they can overstate even the slab's gap, and serve only to compare states. Where a molecule has no bound empty level, its LUMO is a state of its box. The dipole is the whole cell's, and is positive where its positive end is on top.", "in_order": [{"state": "the surface before the step", "is": "a minimum", "lengths_Å": {"Si72–Si46": 2.39}, "bonded_neighbours_Å": {"Si46": "Si45 2.37, Si43 2.37, Si37 2.37, Si72 2.39", "Si72": "Si46 2.39, I74 2.46, I73 2.46, I75 2.46"}, "loewdin_charges_e": {"Si46": 0.03, "Si72": 0.4, "mean of all atoms": 0.04}, "gap_eV": {"r²SCAN+rVV10": 1.42, "HSE06-D3(BJ)": 1.85}, "band_edges_from_the_vacuum_eV": {"r²SCAN+rVV10": {"highest_filled": -5.28, "lowest_empty": -3.86}, "HSE06-D3(BJ)": {"highest_filled": -5.54, "lowest_empty": -3.69}}, "dipole_e_Å": -0.15}, {"state": "the arriving gas", "is": "an atom of I", "bonded_neighbours_Å": {"I76": "none"}, "loewdin_charges_e": {"I76": 0.01, "mean of all atoms": 0.01}, "moments_muB": {"molecule": 1.0, "I76": 1.0}}, {"state": "the adsorbed complex", "is": "a minimum off the path, the lowest that was found with the gas whole, which may lie at another site", "energy_eV": -0.64, "lengths_Å": {"I76–H68": 2.02, "I76–Si51": 3.62}, "bonded_neighbours_Å": {"Si51": "H68 1.61, Si42 2.33, Si38 2.33, Si39 2.34", "H68": "Si51 1.61, I76 2.02", "I76": "H68 2.02"}, "loewdin_charges_e": {"Si51": 0.18, "H68": -0.04, "I76": -0.17, "mean of all atoms": 0.04}, "moments_muB": {"cell": 1.0, "I76": 0.56, "Si51": 0.19}, "gap_eV": {"r²SCAN+rVV10": 0.3, "HSE06-D3(BJ)": 0.74}, "dipole_e_Å": -0.41, "other_bonds_since_the_reactants": "H68–I76 formed"}, {"state": "the path's start", "is": "a minimum", "energy_eV": -0.41, "lengths_Å": {"Si72–I76": 4.32, "Si72–Si46": 2.39}, "other_bonds_since_the_reactants": "I75–I76 formed"}, {"state": "intermediate 1", "is": "a minimum", "energy_eV": -0.41, "lengths_Å": {"Si72–I76": 4.3, "Si72–Si46": 2.38}, "other_bonds_since_the_reactants": "I74–I76 formed"}, {"state": "the saddle", "is": "a saddle", "energy_eV": 0.54, "lengths_Å": {"Si72–I76": 2.6, "Si72–Si46": 2.69}, "angles_deg": {"Si46–Si72–I76": 180}, "imaginary_wavenumber_per_cm": 227, "bonded_neighbours_Å": {"Si46": "Si43 2.39, Si45 2.41, Si37 2.41, Si72 2.69", "Si72": "I74 2.50, I73 2.50, I75 2.50, I76 2.60, Si46 2.69", "I76": "Si72 2.60"}, "loewdin_charges_e": {"Si46": -0.01, "Si72": 0.41, "I76": -0.2, "mean of all atoms": 0.04}, "gap_eV": {"r²SCAN+rVV10": 0.0, "HSE06-D3(BJ)": 0.01}, "dipole_e_Å": -0.94}, {"state": "intermediate 2", "is": "a minimum", "energy_eV": -0.71, "lengths_Å": {"Si72–I76": 2.44, "Si72–Si46": 4.74}, "bonded_neighbours_Å": {"Si46": "Si45 2.33, Si37 2.33, Si43 2.33", "Si72": "I76 2.44, I73 2.44, I75 2.44, I74 2.44", "I76": "Si72 2.44"}, "loewdin_charges_e": {"Si46": 0.02, "Si72": 0.49, "I76": -0.04, "mean of all atoms": 0.04}, "moments_muB": {"cell": 1.0, "Si46": 0.57}, "gap_eV": {"r²SCAN+rVV10": 1.11, "HSE06-D3(BJ)": 1.49}, "dipole_e_Å": 0.05}, {"state": "the path's end", "is": "a minimum", "energy_eV": -0.75, "lengths_Å": {"Si72–I76": 2.44, "Si72–Si46": 4.98}, "bonded_neighbours_Å": {"Si46": "Si45 2.33, Si37 2.33, Si43 2.33", "Si72": "I75 2.44, I74 2.44, I76 2.44, I73 2.44", "I76": "Si72 2.44"}, "loewdin_charges_e": {"Si46": 0.02, "Si72": 0.49, "I76": -0.04, "mean of all atoms": 0.04}, "moments_muB": {"cell": 1.0, "Si46": 0.57}, "gap_eV": {"r²SCAN+rVV10": 1.15, "HSE06-D3(BJ)": 1.49}, "dipole_e_Å": 0.04}, {"state": "the surface after the step", "is": "a minimum", "bonded_neighbours_Å": {"Si46": "Si45 2.33, Si37 2.33, Si43 2.33"}, "loewdin_charges_e": {"Si46": 0.03, "mean of all atoms": 0.04}, "moments_muB": {"cell": 1.0, "Si46": 0.59}, "gap_eV": {"r²SCAN+rVV10": 1.12, "HSE06-D3(BJ)": 1.5}, "band_edges_from_the_vacuum_eV": {"r²SCAN+rVV10": {"highest_filled": -5.05, "lowest_empty": -3.93}, "HSE06-D3(BJ)": {"highest_filled": -5.28, "lowest_empty": -3.78}}, "dipole_e_Å": 0.0}, {"state": "the leaving gas", "is": "a molecule of SiI₄", "lengths_Å": {"Si72–I76": 2.44}, "bonded_neighbours_Å": {"Si72": "I75 2.44, I76 2.44, I74 2.44, I73 2.44", "I76": "Si72 2.44"}, "loewdin_charges_e": {"Si72": 0.5, "I76": -0.05, "mean of all atoms": 0.06}, "homo_lumo_gap_eV": {"r²SCAN+rVV10": 3.63, "HSE06-D3(BJ)": 4.26}}]}, "structures": {"about": "Positions in Å of the reacting groups and the atoms that hold them, with the vacuum along +z. The minima and saddles are r²SCAN+rVV10's. The slab is periodic in its plane, so two bonded atoms may be printed a cell apart.", "the path's start": "Si37 5.77 5.55 13.82; Si43 1.92 5.55 13.82; Si45 3.84 2.21 13.82; Si46 3.85 4.44 14.62; Si72 3.81 4.45 17.01; I73 3.85 6.70 17.98; I74 1.89 3.30 17.98; I75 5.81 3.30 17.96; I76 5.07 3.79 21.09", "the saddle": "Si37 5.73 5.51 13.91; Si43 1.98 5.51 13.91; Si45 3.85 2.27 13.91; Si46 3.84 4.44 14.95; Si72 3.85 4.44 17.64; I73 3.85 6.94 17.55; I74 1.68 3.19 17.55; I75 6.01 3.19 17.55; I76 3.85 4.44 20.24", "the path's end": "Si37 5.77 5.55 13.78; Si43 1.92 5.55 13.79; Si45 3.85 2.22 13.78; Si46 3.84 4.44 14.48; Si72 2.22 5.36 19.10; I73 4.14 6.53 18.14; I74 2.14 3.11 18.16; I75 2.46 5.24 21.52; I76 0.17 6.56 18.55"}, "notes_on_the_results": {"doubts": ["Another proposed path, which might be lower, came to nothing in DFT. The etchant had already reacted where the path began.", "In the saddle the total moment doesn't fit the number of electrons, since levels are partly filled over the k-points. That is no true spin state of one reacting site.", "The program warned of the electronic state or energy of intermediate 2 (changed spin).", "The program warned of the electronic state or energy of the path's end (changed spin)."]}, "run_times": ["relaxations with the learned potential PET-MAD and D3(BJ) (75 atoms): 32 s on 8 vCPUs (Intel Xeon).", "r²SCAN+rVV10 relaxation, with the learned potential PET-MAD choosing the steps, 8 runs (71 to 76 atoms): 26 to 1,254 s each on 16 vCPUs (AMD EPYC, Intel Xeon).", "r²SCAN+rVV10 single point, with a search for lower electronic states, 13 runs (71 to 76 atoms): 41 to 417 s each on 16 vCPUs (AMD EPYC, Intel Xeon, Intel Xeon 6975P-C).", "search for the step's paths with the learned potential PET-MAD and D3(BJ) (76 atoms): 294 s on 16 vCPUs (AMD EPYC).", "starts for a second search with the learned potential PET-MAD and D3(BJ) (76 atoms): 67 s on 8 vCPUs (Intel Xeon).", "searches for saddles and their ends with a learned potential, and not DFT (76 atoms): 117 s on one shared H100.", "single points on a second search's paths with the learned potential PET-MAD and D3(BJ) (76 atoms): 32 s on 4 vCPUs (Intel Xeon).", "r²SCAN+rVV10 relaxation of a molecule in the DFT code, with the learned potential PET-MAD choosing the steps, 3 runs (1 to 5 atoms): 33 to 49 s each on 8 vCPUs (AMD EPYC).", "r²SCAN+rVV10 single point of a molecule in the DFT code, with a search for lower electronic states, 3 runs (1 to 5 atoms): 42 to 102 s each on 8 vCPUs (AMD EPYC, Intel Xeon).", "r²SCAN+rVV10 search for saddles and their ends in the DFT code, with the learned potential PET-MAD choosing the steps (76 atoms): 6,283 s on 16 vCPUs (AMD EPYC).", "search for the lowest product with the learned potential PET-MAD and D3(BJ) (76 atoms): 61 s on 16 vCPUs (AMD EPYC).", "first guesses at the step's saddles with the learned potential PET-MAD and D3(BJ) (76 atoms): 89 s on 16 vCPUs (AMD EPYC).", "relaxations with a learned potential, and not DFT (71 atoms): 5 s on one shared H100.", "checks of the proposed structures with the learned potential PET-MAD and D3(BJ) (76 atoms): 23 s on 8 vCPUs (AMD EPYC).", "rev-vdW-DF2 single point of a molecule in the DFT code, with a search for lower electronic states, 2 runs (1 to 5 atoms): 20 to 57 s each on 8 vCPUs (AMD EPYC).", "RPBE single point of a molecule in the DFT code, with a search for lower electronic states, 2 runs (1 to 5 atoms): 13 to 26 s each on 8 vCPUs (AMD EPYC).", "HSE06-D3(BJ) single point of a molecule in the DFT code, with a search for lower electronic states, 2 runs (1 to 5 atoms): 31 to 38 s each on 8 vCPUs (AMD EPYC).", "rev-vdW-DF2 single point, with a search for lower electronic states (75 atoms): 39 s on 16 vCPUs (AMD EPYC).", "RPBE single point, with a search for lower electronic states (75 atoms): 25 s on 16 vCPUs (AMD EPYC).", "HSE06-D3(BJ) single point, with a search for lower electronic states (75 atoms): 16 s on one H200.", "rev-vdW-DF2 single points on 5 structures in the DFT code, with a search for lower electronic states (76 atoms): 677 s on 16 vCPUs (Intel Xeon).", "RPBE single points on 5 structures in the DFT code, with a search for lower electronic states (76 atoms): 843 s on 16 vCPUs (Intel Xeon).", "HSE06-D3(BJ) single points on 5 structures in the DFT code, with a search for lower electronic states (76 atoms): 4,031 s on 16 vCPUs (Intel Xeon).", "r²SCAN+rVV10 force constants by finite differences in the DFT code, 6 runs (71 to 76 atoms): 261 to 2,028 s each on 16 vCPUs (AMD EPYC, Intel Xeon).", "r²SCAN+rVV10 force constants by finite differences in the DFT code, 2 runs (1 to 5 atoms): 93 to 100 s each on 8 vCPUs (AMD EPYC).", "search for open lines to the bond with the learned potential PET-MAD and D3(BJ) (76 atoms): 435 s on 16 vCPUs (AMD EPYC).", "r²SCAN+rVV10 search for a direct attack in the DFT code, with the learned potential PET-MAD choosing the steps, 5 runs (76 atoms): 996 to 2,500 s each on 16 vCPUs (AMD EPYC, Intel Xeon).", "single points of a molecule or a capped cluster in HSE06-D3(BJ), ωB97M-V, r²SCAN+rVV10, in a triple-zeta basis, in the DFT code, 6 runs (1 to 23 atoms): 7 to 92 s each on 8 vCPUs (AMD EPYC)."]}